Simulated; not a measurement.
{"formula": "LaBiIn2Te4", "space_group": "P2/m", "property": "band gap", "method": {"name": "HSE06, without phonons or spin–orbit coupling, but for the values that name the coupling", "program": "dft", "known_error": "In our tests HSE06 closed several narrow gaps, of up to 0.3 eV, and an optical one of 0.75 eV. A zero can also be false where the real crystal has a lower symmetry."}, "notes": ["The calculation keeps the crystal's symmetry, so it could miss a gap that needs orbitals or charges to order, or atoms to pair."], "structure": {"cell": {"a": 7.919, "b": 4.547, "c": 8.184, "beta": 108.73}, "sites": [["La", "1a", 0, 0, 0], ["Bi", "1e", 0.5, 0.5, 0], ["In", "1f", 0, 0.5, 0.5], ["In", "1g", 0.5, 0, 0.5], ["Te", "2m", 0.2576, 0, 0.7638], ["Te", "2n", 0.2474, 0.5, 0.2367]], "relaxed_in": "r²SCAN+rVV10", "starting_structure": "a calculated one from the Alexandria database"}, "values": {"band_gap_eV": 0.0, "band_gap_with_spin_orbit_eV": 0.0}, "ground_state": {"method": "r²SCAN+rVV10", "program": "dft", "energy_above_hull_meV_per_atom": 113, "band_gap_eV": 0.0, "band_gap_with_spin_orbit_eV": 0.0, "magnetic_order": "none"}, "notes_on_the_results": {"notes": ["The valence and conduction bands overlap, by at least 0.09 eV.", "When HSE06 is made self-consistent with spin–orbit coupling, any gap is still under 0.05 eV.", "The remaining notes are on the crystal's structure and ground state.", "Spin–orbit coupling takes the ground state's density of states at the Fermi level from 0.03 to 0.11 per eV per atom."]}, "run_times": {"this_property": ["HSE06 single point with band energies (8 atoms, 54 k-points, bands at 8 k-points): 28 s on 16 vCPUs (AMD EPYC).", "HSE06+SOC single point with band energies (8 atoms, 54 k-points, bands at 1 k-point): 81 s on 32 vCPUs (AMD EPYC).", "Together these used 51 vCPU-minutes."]}}